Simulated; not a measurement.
{"title": "Selective deposition: the packing of a layer of HexSH [hexanethiol] on bare Ru(0001)", "series": [{"series": "Selective deposition: a layer of HexSH [hexanethiol] on each surface", "what_changes": "the surface"}, {"series": "Selective deposition: a layer of each inhibitor on bare Ru(0001)", "what_changes": "the inhibitor"}], "layer": "a layer of C₆H₁₃S from HexSH, held by S–Ru bonds", "equation": "HexSH → C₆H₁₃S* + ½ H₂", "notation": "A star marks what is bound to the surface.", "method": {"slab": "The slab was cut from the bulk crystal, with 4 atomic layers. The lowest 2 are held at the bulk's places. Its pattern was then repeated in a wider cell. For this record DFT relaxed all but the 50 held atoms of the slab's 100 (Ru₁₀₀), in a periodic cell of 13.49 by 13.49 Å at 120° (1.57 nm²) that is 30 Å high.", "dft": "Plane-wave PAW DFT, with a cutoff of 510 eV (around which the plane waves fade out), a 2×2 mesh of k-points shifted from Γ by 0.5 and 0.5 of a step, Gaussian smearing of 0.2 eV and a dipole correction. Each gas is one molecule in a box, at the same cutoff. Structures were converged on r²SCAN+rVV10's own forces, nearly always to 0.04 eV/Å, and to 0.1 unless a doubt says otherwise, by our optimiser, in which a learned potential only chooses the next point. Each energy is then a single point with a search for lower electronic states, magnetic ones included. The values in optB88-vdW, rev-vdW-DF2 and RPBE are such single points on r²SCAN+rVV10's structures, and not those methods' own minima or saddles. RPBE has no dispersion term, so can put a state that dispersion binds, as it does a large adsorbed molecule, far too high.", "form": "Its form is the product of a first reaction on the clean face: scission of its S–H bond. Our rule on r²SCAN+rVV10's rates picked it as the likeliest to last, of the forms that were calculated. The hydrogen that it leaves on the face is taken to go as H₂, with no barrier calculated. The fragment may well go on to lose more, which this layer leaves out.", "search": "Molecules were added one at a time, from 981 starts in all, which the potential PET-MAD (PET-MAD-S 1.6, learned from r²SCAN without spin), with D3(BJ) added, relaxed and ranked. The molecules could change their sites, and evenly spaced starts were tried too. The best were also annealed from 450 K with a second learned potential. At each listed coverage DFT took a few steps from the best few of each search, and relaxed the lowest. A lower packing may exist."}, "known_errors": ["This method's transition states missed our check against measurements: r²SCAN+rVV10 put 18 of 19, mostly of small molecules on silicon and metals, lower against the gas than experiments do, and was off by 0.38 eV on average (76% of their mean size, or 3.7 decades in a rate at 250 °C), and rev-vdW-DF2 by 0.30 eV (59%). A second check judged r²SCAN+rVV10's mean errors by pass marks that we fixed beforehand. Its measurements are mostly of small molecules, and its desorptions mostly of weakly bound ones, near 200 K. The 55 free-energy barriers to desorption from metals were 22% off, mostly too high, which passes, but is no better than guessing one value for all (rev-vdW-DF2 was 30% off, mostly too low, and misses). Without Au and Ag r²SCAN+rVV10's error is 32%, which would miss. The 31 on bare oxides and graphite were 18% off, which passes (rev-vdW-DF2 was 29% off, and misses). The 20 prefactors of desorption were 1.5 decades off, mostly too high, which only just passes, but is no better than guessing one value for all. The 16 free-energy barriers to a first reaction on metals were 26% off, mostly too low, which misses (rev-vdW-DF2 was 26% off, mostly too low, and misses). The 14 free-energy barriers to a layer's decomposition on metals were 51% off, mostly too high, which misses, and is no better than guessing one value for all (rev-vdW-DF2 was 50% off, and misses). The worst was four times too high, in a perfect layer that left its fragments no free site, and 3 more layers gave no value. The 10 chances that a precursor reacts at a collision were 4.2 decades off, too high in 8, which misses, and is no better than guessing one value for all (rev-vdW-DF2 was 4.0 decades off, too high in 8, and misses). About half of those references are our estimates from the dose that saturates a face, whereas the calculation is for its best site. The 12 chances that H₂ or CH₄ reacts at a collision with a metal were 1.6 decades off, too high in 12, which passes (rev-vdW-DF2 was 1.0 decades off, too high in 10, and passes). The 43 full layers' densities were 27% off, which misses. On metals the outcome was right for 42 of 43 molecules that react on heating, and 18 of 27 that leave whole, which misses. Another 5 of its slowest cases hadn't ended. No rate was checked for a precursor of Mo, Ru or Hf, on a native oxide, or for any precursor on a layer.", "Of 30 random early layers that were searched again, twice as hard and from another seed, 28 (nine on conductors) were compared in r²SCAN+rVV10, as the other two had since been given another form. The full layer's count changed in 10 (36%), by one molecule in seven and by two in three, so its density is rough. At the same coverage the mean energy of adding moved by 0.05 eV on average (4% of its mean size), either way. The first molecule's moved by over 0.1 eV in five, and by 0.69 eV (32%) at most.", "Every molecule takes one form, that of the first on the clean face, and counts only if it lies about as close to the face as that. Later reactions, such as further bonds to the face or cross-links, are left out, as are the barriers to adding each molecule. The cell holds a whole number of molecules, so the density comes in steps of 0.63 per nm². A real layer has disorder and gaps that so small a cell can't show.", "Energies are electronic ones, extrapolated to no smearing, with no zero-point, thermal or entropy terms and no spin–orbit coupling. They hold for this slab and coverage, and the slab's size wasn't varied for this case.", "These are calculated steps on ideal slabs, and no forecast of whether or where a film grows, even where the methods agree. A rule that we built on such steps called 22 of 50 published cases of selective deposition rightly (44%), where always saying “no selectivity” gets 25."], "coverages": {"about": "An energy of adding is the equation's, for each molecule that was added since the row before, and is negative where that is favourable. Heights are those of each molecule's top atom above the clean face's four highest heavy atoms. The hidden share and the widest opening (a circle's diameter) are of the molecules' van der Waals spheres, seen from straight above. The spacing is the mean distance to the nearest molecule's foot. Charges are Bader's, for each molecule's largest fragment. All but the energies are r²SCAN+rVV10's.", "in_order": [{"molecules": 0, "per_nm2": 0.0, "dipole_e_Å": 0.04, "work_function_eV": 5.14}, {"molecules": 1, "per_nm2": 0.6, "bonds_to_the_face": {"S–Ru": {"for_each_molecule": 3.0, "mean_Å": 2.3}}, "heights_Å": [4.8], "spacing_Å": 13.5, "hidden_share": 0.27, "widest_opening_Å": 8.3, "charge_e": -0.28, "dipole_e_Å": 0.8, "work_function_eV": 4.26}, {"molecules": 2, "per_nm2": 1.3, "bonds_to_the_face": {"S–Ru": {"for_each_molecule": 3.0, "mean_Å": 2.3}}, "heights_Å": [4.8, 4.8], "spacing_Å": 4.7, "hidden_share": 0.53, "widest_opening_Å": 6.5, "charge_e": -0.34, "dipole_e_Å": 1.19, "work_function_eV": 3.81}, {"molecules": 3, "per_nm2": 1.9, "bonds_to_the_face": {"S–Ru": {"for_each_molecule": 3.0, "mean_Å": 2.3}}, "heights_Å": [4.8, 4.8, 4.8], "spacing_Å": 4.7, "hidden_share": 0.79, "widest_opening_Å": 3.5, "charge_e": -0.36, "dipole_e_Å": 1.42, "work_function_eV": 3.54}, {"molecules": 4, "per_nm2": 2.5, "bonds_to_the_face": {"S–Ru": {"for_each_molecule": 3.0, "mean_Å": 2.31}}, "heights_Å": [4.8, 4.9, 5.0, 7.9], "spacing_Å": 4.9, "hidden_share": 0.92, "widest_opening_Å": 1.6, "charge_e": -0.36, "dipole_e_Å": 1.56, "work_function_eV": 3.37}, {"molecules": 5, "per_nm2": 3.2, "bonds_to_the_face": {"S–Ru": {"for_each_molecule": 3.0, "mean_Å": 2.32}}, "heights_Å": [5.4, 6.5, 7.4, 8.0, 8.1], "spacing_Å": 4.4, "hidden_share": 0.98, "widest_opening_Å": 0.9, "charge_e": -0.35, "dipole_e_Å": 1.74, "work_function_eV": 3.15}, {"molecules": 6, "per_nm2": 3.8, "bonds_to_the_face": {"S–Ru": {"for_each_molecule": 3.0, "mean_Å": 2.32}}, "heights_Å": [7.0, 8.4, 8.6, 8.6, 9.3, 9.4], "spacing_Å": 4.5, "hidden_share": 0.98, "widest_opening_Å": 1.2, "charge_e": -0.35, "dipole_e_Å": 1.95, "work_function_eV": 2.9}, {"molecules": 7, "per_nm2": 4.4, "bonds_to_the_face": {"S–Ru": {"for_each_molecule": 3.0, "mean_Å": 2.33}}, "heights_Å": [8.2, 8.5, 8.9, 9.0, 9.1, 9.3, 9.4], "spacing_Å": 4.5, "hidden_share": 1.0, "widest_opening_Å": 0.6, "charge_e": -0.35, "dipole_e_Å": 2.06, "work_function_eV": 2.76}, {"molecules": 8, "per_nm2": 5.1, "bonds_to_the_face": {"S–Ru": {"for_each_molecule": 2.9, "mean_Å": 2.34}}, "heights_Å": [9.1, 9.5, 9.5, 9.6, 9.7, 9.8, 9.9, 9.9], "spacing_Å": 4.0, "hidden_share": 1.0, "widest_opening_Å": 0.0, "charge_e": -0.35, "dipole_e_Å": 2.05, "work_function_eV": 2.76}, {"molecules": 9, "per_nm2": 5.7, "is": "the full layer", "bonds_to_the_face": {"S–Ru": {"for_each_molecule": 2.9, "mean_Å": 2.37}}, "heights_Å": [10.5, 10.5, 10.5, 10.6, 10.6, 10.6, 10.6, 10.6, 10.6], "spacing_Å": 3.7, "hidden_share": 0.99, "widest_opening_Å": 0.4, "charge_e": -0.35, "dipole_e_Å": 2.09, "work_function_eV": 2.72}, {"molecules": 10, "per_nm2": 6.3, "is": "one more than the full layer", "bonds_to_the_face": {"S–Ru": {"for_each_molecule": 2.7, "mean_Å": 2.38}}, "heights_Å": [10.5, 10.5, 10.5, 10.6, 10.6, 10.6, 10.6, 10.6, 10.6, 10.8], "spacing_Å": 3.5, "hidden_share": 0.98, "widest_opening_Å": 0.8, "charge_e": -0.34, "dipole_e_Å": 1.96, "work_function_eV": 2.87}]}, "full_layer": {"criterion": "By our own criterion the layer is full once further molecules would each gain over 2.0 eV less than the first, on average. That is, roughly and within bounds of our own, how much more weakly a molecule could bind and still be taken up and stay at 200 °C.", "molecules": 9, "per_nm2": 5.7, "count_by_each_method_among_the_listed_coverages": {"r²SCAN+rVV10": 9, "rev-vdW-DF2": 9, "optB88-vdW": 9, "RPBE": 9}}, "values": [{"quantity": "the energy of adding the first molecule", "eV": {"r²SCAN+rVV10": -3.2, "rev-vdW-DF2": -2.84, "optB88-vdW": -2.82, "RPBE": -1.26}, "agreement": "The slab's 3 methods with dispersion agree on the sign, and span 0.38 eV, or 12% of r²SCAN+rVV10's value. RPBE, without dispersion, has the same sign as r²SCAN+rVV10."}, {"quantity": "the mean energy of adding a molecule, up to the full layer", "eV": {"r²SCAN+rVV10": -2.6, "rev-vdW-DF2": -2.39, "optB88-vdW": -2.5, "RPBE": -0.83}, "agreement": "The slab's 3 methods with dispersion agree on the sign, and span 0.21 eV, or 8% of r²SCAN+rVV10's value. RPBE, without dispersion, has the same sign as r²SCAN+rVV10."}], "notes": ["On a 3×3 mesh of k-points, r²SCAN+rVV10 moves the first molecule's energy by +0.03 eV (1%).", "On a 3×3 mesh of k-points, r²SCAN+rVV10 moves the full layer's mean energy by +0.01 eV (1%)."], "structure": {"about": "The full layer as r²SCAN+rVV10 relaxed it, in Å, without the hydrogens on carbon. The vacuum lies along +z.", "cell_in_the_plane": [[13.49, 0.0], [-6.74, 11.68]], "molecules": ["C -0.68 3.23 21.91; C -1.01 4.02 20.65; C -0.52 3.35 19.37; C -0.84 4.17 18.12; C -0.21 3.61 16.85; C -0.51 4.47 15.63; S 0.72 4.09 14.29", "C 1.39 7.64 21.95; C 0.99 8.44 20.72; C 1.38 7.78 19.40; C 0.97 8.63 18.20; C 1.36 8.08 16.84; C 0.95 9.06 15.76; S 1.32 8.57 14.03", "C 5.89 -0.07 21.99; C 5.44 0.71 20.76; C 5.79 0.01 19.45; C 5.32 0.79 18.23; C 5.63 0.09 16.91; C 5.04 0.84 15.73; S 5.42 0.06 14.10", "C -5.04 11.09 21.97; C -5.42 11.83 20.70; C -5.07 11.07 19.43; C -5.48 11.82 18.17; C -5.20 11.06 16.88; C -5.64 11.86 15.67; S -5.43 10.96 14.06", "C 10.68 7.34 21.99; C 10.32 8.04 20.69; C 10.69 7.23 19.46; C 10.30 7.89 18.15; C 10.67 7.04 16.94; C 10.22 7.63 15.62; S 10.78 6.60 14.17", "C 10.59 -0.48 21.98; C 10.10 0.22 20.73; C 10.61 -0.41 19.44; C 10.12 0.32 18.20; C 10.64 -0.25 16.89; C 10.11 0.53 15.71; S 10.81 0.00 14.09", "C 6.07 7.48 21.97; C 5.61 8.14 20.67; C 6.19 7.47 19.43; C 5.73 8.10 18.13; C 6.38 7.44 16.91; C 5.90 8.02 15.60; S 6.70 7.14 14.15", "C 8.26 3.45 22.00; C 7.81 4.15 20.72; C 8.34 3.47 19.46; C 7.93 4.19 18.18; C 8.53 3.56 16.93; C 8.18 4.34 15.68; S 9.15 3.77 14.19", "C 3.48 3.90 21.95; C 3.19 4.67 20.67; C 3.62 3.93 19.42; C 3.43 4.74 18.14; C 3.83 3.97 16.89; C 3.79 4.86 15.66; S 4.07 3.96 14.07"], "atoms_of_the_face_that_they_are_bonded_to": "Ru 12.11 0.81 12.31; Ru 9.46 0.74 12.30; Ru 6.75 0.78 12.32; Ru 4.09 0.76 12.30; Ru 1.35 0.77 12.29; Ru 10.80 3.11 12.32; Ru 8.08 3.09 12.31; Ru 5.42 3.11 12.32; Ru 2.72 3.10 12.32; Ru 0.00 3.10 12.33; Ru 9.44 5.46 12.58; Ru 6.72 5.47 12.31; Ru 4.04 5.43 12.30; Ru 1.31 5.41 12.34; Ru -1.34 5.45 12.31; Ru 8.05 7.80 12.32; Ru 5.41 7.77 12.30; Ru 2.73 7.76 12.33; Ru 0.00 7.78 12.31; Ru -2.70 7.80 12.27; Ru 6.75 10.13 12.31; Ru 4.04 10.12 12.31; Ru 1.35 10.10 12.30; Ru -1.37 10.11 12.31; Ru -4.04 10.12 12.32"}, "run_times": ["search for a layer's packing with the learned potential PET-MAD and D3(BJ), 11 runs (120 to 320 atoms): 543 to 1,431 s each on 32 vCPUs (AMD EPYC, Intel Xeon).", "r²SCAN+rVV10 relaxation, with the learned potential PET-MAD choosing the steps, 3 runs (100 to 260 atoms): 97 to 1,542 s each on 16 vCPUs (AMD EPYC).", "r²SCAN+rVV10 single point, with a search for lower electronic states, 13 runs (100 to 300 atoms): 1,901 to 3,386 s each on 16 vCPUs (AMD EPYC, Intel Xeon).", "anneals by molecular dynamics, and relaxations with a learned potential, and not DFT, 10 runs (120 to 300 atoms): 55 to 143 s each on one shared H100.", "r²SCAN+rVV10 start of a relaxation, with the learned potential PET-MAD choosing the steps, 50 runs (120 to 300 atoms): 241 to 1,734 s each on 16 vCPUs (AMD EPYC, Intel Xeon).", "r²SCAN+rVV10 relaxation of a molecule in the DFT code, with the learned potential PET-MAD choosing the steps, 2 runs (2 to 21 atoms): 13 to 70 s each on 8 vCPUs (AMD EPYC).", "r²SCAN+rVV10 single point of a molecule in the DFT code, with a search for lower electronic states, 2 runs (2 to 21 atoms): 14 to 70 s each on 8 vCPUs (AMD EPYC).", "search for a layer's weakest molecule with the learned potential PET-MAD and D3(BJ) (280 atoms): 298 s on 16 vCPUs (AMD EPYC).", "rev-vdW-DF2 single point, with a search for lower electronic states, 10 runs (100 to 300 atoms): 838 to 1,376 s each on 16 vCPUs (AMD EPYC).", "optB88-vdW single point, with a search for lower electronic states, 12 runs (100 to 300 atoms): 690 to 1,749 s each on 16 vCPUs (AMD EPYC, Intel Xeon).", "RPBE single point, with a search for lower electronic states, 12 runs (100 to 300 atoms): 731 to 1,374 s each on 16 vCPUs (AMD EPYC).", "a run of the DFT code that needed more memory, 2 runs (260 atoms): 1,325 to 2,302 s each on 16 vCPUs (AMD EPYC, Intel Xeon).", "rev-vdW-DF2 single point, with a search for lower electronic states, 2 runs (260 atoms): 397 to 496 s each on 32 vCPUs (AMD EPYC, Intel Xeon).", "rev-vdW-DF2 single point of a molecule in the DFT code, with a search for lower electronic states, 2 runs (2 to 21 atoms): 14 to 48 s each on 8 vCPUs (AMD EPYC).", "optB88-vdW single point of a molecule in the DFT code, with a search for lower electronic states, 2 runs (2 to 21 atoms): 14 to 50 s each on 8 vCPUs (AMD EPYC).", "RPBE single point of a molecule in the DFT code, with a search for lower electronic states, 2 runs (2 to 21 atoms): 7 to 26 s each on 8 vCPUs (AMD EPYC).", "r²SCAN+rVV10 single point, with a search for lower electronic states, 3 runs (100 to 280 atoms): 1,431 to 2,256 s each on 32 vCPUs (AMD EPYC, Intel Xeon)."]}